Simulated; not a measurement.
{"formula": "SrAu2GeS4", "space_group": "I222", "property": "spin–orbit splittings at the band edges", "method": {"name": "r²SCAN with spin–orbit coupling", "program": "dft", "known_error": "In our tests on 11 semiconductors with no atom heavier than tellurium, r²SCAN's split-off energies were typically 5% under the measured ones (in Carrier and Wei, arXiv:cond-mat/0403409), while its gaps are usually too narrow, and its spin splittings have had only one test against measurement (Sakano et al., arXiv:1205.3005)."}, "notes": ["The bands, and so the gap, were made self-consistent with spin–orbit coupling, with no atom moved.", "Coordinates of k are in the reciprocal axes of the conventional cell."], "caution": "The crystal's structure or ground state is in some doubt; see the notes after the results.", "structure": {"cell": {"a": 6.351, "b": 7.498, "c": 7.934}, "sites": [["Sr", "2a", 0, 0, 0], ["Au", "4h", 0.5, 0.3054, 0], ["Ge", "2d", 0, 0.5, 0], ["S", "8k", 0.1982, 0.3243, 0.1648]], "relaxed_in": "r²SCAN+rVV10", "starting_structure": "a calculated one from the Alexandria database"}, "values": {"r²SCAN_gap_without_the_coupling_eV": 1.03, "r²SCAN_gap_with_the_coupling_eV": 0.96, "valence_top_at": "near k = (0.06, 0, 1)", "conduction_bottom_at": "near k = (0.01, 0, 0)", "valence_spin_splitting_meV": 21, "valence_spin_splitting_coefficient_α_eV_Å": 0.22, "conduction_spin_splitting_meV": 8, "conduction_spin_splitting_coefficient_α_eV_Å": 0.28}, "ground_state": {"method": "r²SCAN+rVV10", "program": "dft", "energy_above_hull_meV_per_atom": 25, "magnetic_order": "none"}, "notes_on_the_results": {"notes": ["Without the coupling, neither edge is a threefold level that lies clear of the other bands, so no split-off energy is given.", "Spins at the valence edge: the band's two branches lie 21 meV apart. The edge lies 0.055 Å⁻¹ from the zone-boundary point k = (0, 0, 1), where time reversal makes them meet, and 4.8 meV higher than the band there. Near that point they part by 2αk, with a linear coefficient α of 0.22 eV Å across [0 0 1] and 0.19 along it. The spins point towards the point or away from it, in a radial pattern, one way where k lies along [0 0 1] and the other way where it lies across that. Their component along any one axis makes up at most 41% of their squared length, with each direction of k weighted by its splitting squared. Rashba's pattern makes up 0% of the spins' squared length, with the same weights.", "Spins at the conduction edge: the band's two branches lie 7.8 meV apart. The edge lies 0.014 Å⁻¹ from Γ, where time reversal makes them meet, and 1.2 meV lower than the band there. Near Γ they part by 2αk, with a linear coefficient α of 0.28 eV Å along [1 0 0], 0.16 along [0 0 1], and 0.09 at right angles to both. The spins point towards the point or away from it, in a radial pattern, one way where k lies along [1 0 0] and the other way where it lies across that. Their component along any one axis makes up at most 71% of their squared length, with each direction of k weighted by its splitting squared. Rashba's pattern makes up 0% of the spins' squared length, with the same weights.", "The remaining notes are on the crystal's structure and ground state.", "At its size, the gap in r²SCAN+rVV10 is typically 20 to 40% too narrow, by our tests, and can be under half the real one."]}, "run_times": {"this_property": ["r²SCAN single point, 2 runs (8 atoms): 6 s (45 k-points) and 19 s (6×6×6 k-mesh) on 4 vCPUs (AMD EPYC).", "r²SCAN single point with band energies, 2 runs (8 atoms, 45 k-points): 9 s (bands at 8 k-points) and 23 s (bands at 70 k-points) on 4 vCPUs (AMD EPYC).", "r²SCAN+SOC single point with band energies (8 atoms, 45 k-points, with a search for the band edges over many further k-points): 32 s on 16 vCPUs (AMD EPYC).", "Together these used 12 vCPU-minutes."]}}